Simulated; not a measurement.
{"material": "amorphous SiTiO₄ on Si", "family": "amorphous insulators on silicon, germanium and other cubic channels", "design": {"channel": "Si", "host": "Si", "guest": "Ti", "share": 0.5, "nitrogen": 0}, "what": "one periodic stack of amorphous SiTiO₄ and Si(001), with two interfaces", "formula": "Ti20O96Si108", "method": "A stack is periodic, with two abrupt interfaces on Si(001), and has no native oxide, interlayer, hydrogen or fixed charge. The insulator has just enough extra anions to take the electrons of the faces' cut bonds. The insulator was melted and quenched between the faces by the learned potential PET-MAD, with every mass set to 25 u, under restraints that keep the channel whole, its back bonds free of anions, the anions apart and the film unpolarised. Then r²SCAN relaxed it for up to about eight steps at one k-point, with the channel's inner planes held, and lined up the two sides by the potentials at their atoms. The insulator's edges are medians over 6 cells of the glass alone, which PET-MAD quenched and r²SCAN relaxed. They are from PBE0 with 1/ε∞ of exact exchange, in one snapshot of PET-MAD's zero-point and 300 K vibrations. The channel's edges are HSE06's at r²SCAN's lattice, with the valence edge raised as spin–orbit coupling raises r²SCAN's. The code is our DFT code, but for the channel's lattice and spin–orbit shift and the glass's ε∞, which are VASP's.", "check_against_measurements": {"summary": "This method failed its check, against internal photoemission from one group on 12 channels and photoemission from seven groups on silicon. Between channels, a change in the insulator's conduction edge over the channel's valence edge was 0.68 eV off (root mean square), where 0.5 was allowed and predicting no change gives 0.70. A change of insulator was 0.69 eV off for electrons, against 0.64, and 0.87 for holes, against 0.92. Without silica, both were about twice as far off as predicting no change. Against internal photoemission, the conduction edges of insulators other than silica lay 0.5 eV too low on silicon, on average, and 0.5 eV too high on germanium. Barriers for holes were 0.7 eV too high on average, and Al₂O₃'s and HfO₂'s on silicon 0.9 to 2.3 eV too high. Nine of the alloy channels weren't compared, SiGe among them. The channel's gap, which the barrier for electrons subtracts, is unchecked, as are the density, the permittivity and the bonds.", "properties": {}}, "caveats": ["The potential feels no long-range field, and it sets where the ions near the interface end up, and so the interface's dipole. Melting eight pairs again in r²SCAN moved their mean barriers by up to 0.7 eV, and the standard errors leave that out.", "A stack has a gap if r²SCAN gives it over 0.3 eV at its one k-point. The others are averaged in, and the mean is unsound if they are the majority.", "By our own rule, a cell is partly crystallised if its cations' strongest Bragg peak is over half a perfect crystal's. Glassy ones have 0.15 to 0.4 of it, and some lie between.", "The hybrid's gaps of these glasses can miss those of real films by about 2 eV either way. Silica's is 9.9 eV against a measured 8.9 (Afanas'ev and Stesmans, 2000)."], "against_photoemission": "This very pair wasn't compared. In the check's Si₀.₆Hf₀.₄O₂ on Si, the insulator's conduction edge over the channel's valence edge is 0.28 eV above one group's measured value, and the barrier for holes is 1.22 eV above one group's measured value. In the check's SiO₂ on Si, the insulator's conduction edge over the channel's valence edge is 0.11 eV below the median of 3 series of measurements (whose values span 0.2 eV), and the barrier for holes is 1.13 eV above the median of 5 series of measurements (whose values span 0.5 eV). In the check's TiO₂ on Si, the barrier for holes is 1.13 eV above one group's measured value. This design may miss by another amount.", "this_stack": {"electron_barrier_ev": 0.705, "hole_barrier_ev": 4.757, "r2scan_gap_at_one_k_point_ev": 0.405}, "mean_of_all_stacks": {"electron_barrier_ev": null, "hole_barrier_ev": null, "percent_with_a_gap": 40.0}, "partly_crystallised": false, "strongest_bragg_peak_of_the_cations": 0.224, "mean_atom_of_the_channel_faces": {"bonds_to_insulator_anions": 2.0, "bonds_to_insulator_cations": 0.0, "bonds_along_the_face": 0.0, "share_with_under_four_bonds": 0.0}, "largest_force_left_ev_angstrom": 0.092, "quench_ps": 14.1, "structure_from_learned_potential": {"lattice_angstrom": [[10.88, 0.0, 0.0], [0.0, 10.88, 0.0], [0.0, 0.0, 32.625]], "sites_fractional": [["Si", 0.9839, 0.9714, 0.4173], ["Si", 0.2715, 0.2646, 0.4069], ["Si", 0.9738, 0.4681, 0.4186], ["Si", 0.266, 0.7711, 0.4153], ["Si", 0.4733, 0.9734, 0.411], ["Si", 0.7613, 0.2673, 0.4206], ["Si", 0.4768, 0.4768, 0.4153], ["Si", 0.7745, 0.7635, 0.4175], ["Si", 0.1172, 0.3728, 0.374], ["Si", 0.3755, 0.1175, 0.3693], ["Si", 0.1221, 0.8707, 0.3734], ["Si", 0.3735, 0.6252, 0.3757], ["Si", 0.6267, 0.374, 0.3761], ["Si", 0.8718, 0.1218, 0.3795], ["Si", 0.6247, 0.8642, 0.3759], ["Si", 0.8768, 0.6188, 0.3764], ["Si", 0.9944, 0.2438, 0.3342], ["Si", 0.2438, 0.9963, 0.3314], ["Si", 0.9982, 0.7442, 0.3333], ["Si", 0.2461, 0.5008, 0.3339], ["Si", 0.5036, 0.2501, 0.3327], ["Si", 0.7475, 0.9987, 0.3354], ["Si", 0.4997, 0.7453, 0.3333], ["Si", 0.7487, 0.5, 0.334], ["Si", 0.125, 0.125, 0.2918], ["Si", 0.375, 0.375, 0.2918], ["Si", 0.125, 0.625, 0.2918], ["Si", 0.375, 0.875, 0.2918], ["Si", 0.625, 0.125, 0.2918], ["Si", 0.875, 0.375, 0.2918], ["Si", 0.625, 0.625, 0.2918], ["Si", 0.875, 0.875, 0.2918], ["Si", 0.0, 0.0, 0.2501], ["Si", 0.25, 0.25, 0.2501], ["Si", 0.0, 0.5, 0.2501], ["Si", 0.25, 0.75, 0.2501], ["Si", 0.5, 0.0, 0.2501], ["Si", 0.75, 0.25, 0.2501], ["Si", 0.5, 0.5, 0.2501], ["Si", 0.75, 0.75, 0.2501], ["Si", 0.125, 0.375, 0.2084], ["Si", 0.375, 0.125, 0.2084], ["Si", 0.125, 0.875, 0.2084], ["Si", 0.375, 0.625, 0.2084], ["Si", 0.625, 0.375, 0.2084], ["Si", 0.875, 0.125, 0.2084], ["Si", 0.625, 0.875, 0.2084], ["Si", 0.875, 0.625, 0.2084], ["Si", 0.0, 0.25, 0.1667], ["Si", 0.25, 0.0, 0.1667], ["Si", 0.0, 0.75, 0.1667], ["Si", 0.25, 0.5, 0.1667], ["Si", 0.5, 0.25, 0.1667], ["Si", 0.75, 0.0, 0.1667], ["Si", 0.5, 0.75, 0.1667], ["Si", 0.75, 0.5, 0.1667], ["Si", 0.125, 0.125, 0.1251], ["Si", 0.375, 0.375, 0.1251], ["Si", 0.125, 0.625, 0.1251], ["Si", 0.375, 0.875, 0.1251], ["Si", 0.625, 0.125, 0.1251], ["Si", 0.875, 0.375, 0.1251], ["Si", 0.625, 0.625, 0.1251], ["Si", 0.875, 0.875, 0.1251], ["Si", 0.9954, 0.0027, 0.0828], ["Si", 0.2523, 0.2504, 0.0821], ["Si", 0.9972, 0.499, 0.0823], ["Si", 0.2521, 0.7506, 0.0837], ["Si", 0.4916, 0.0051, 0.0851], ["Si", 0.7507, 0.2551, 0.0816], ["Si", 0.4961, 0.5009, 0.0818], ["Si", 0.7546, 0.7494, 0.0843], ["Si", 0.1274, 0.3773, 0.0411], ["Si", 0.3743, 0.1226, 0.0387], ["Si", 0.1239, 0.8743, 0.0439], ["Si", 0.3728, 0.6299, 0.0395], ["Si", 0.6204, 0.3762, 0.0389], ["Si", 0.8787, 0.1333, 0.0388], ["Si", 0.624, 0.8818, 0.0492], ["Si", 0.8755, 0.6272, 0.0396], ["Si", 0.0341, 0.2312, 0.9968], ["Si", 0.2257, 0.0096, 0.9998], ["Si", 0.0271, 0.733, 0.0001], ["Si", 0.228, 0.5214, 0.9981], ["Si", 0.5199, 0.2264, 0.9966], ["Si", 0.7218, 0.0213, 0.0064], ["Si", 0.5233, 0.7498, 0.0047], ["Si", 0.7194, 0.5321, 0.0001], ["Si", 0.8586, 0.8662, 0.9386], ["Ti", 0.0969, 0.6398, 0.493], ["O", 0.5432, 0.8485, 0.814], ["O", 0.6397, 0.2576, 0.6656], ["O", 0.8889, 0.9086, 0.6118], ["O", 0.2657, 0.9295, 0.9592], ["Ti", 0.54, 0.3813, 0.7737], ["Si", 0.5069, 0.3233, 0.6732], ["O", 0.4008, 0.222, 0.6718], ["Si", 0.4117, 0.6245, 0.8892], ["Si", 0.3677, 0.8485, 0.935], ["O", 0.799, 0.8579, 0.8383], ["Ti", 0.253, 0.1518, 0.681], ["Si", 0.0802, 0.5629, 0.5927], ["O", 0.807, 0.5782, 0.5465], ["O", 0.1379, 0.2303, 0.6508], ["O", 0.7582, 0.4375, 0.7003], ["O", 0.8733, 0.8736, 0.4281], ["O", 0.7209, 0.9212, 0.7601], ["Ti", 0.8332, 0.4481, 0.7686], ["O", 0.8244, 0.6047, 0.743], ["O", 0.8572, 0.855, 0.6951], ["Ti", 0.3808, 0.8202, 0.5383], ["Ti", 0.8091, 0.5528, 0.6025], ["Si", 0.3087, 0.6766, 0.6291], ["O", 0.2362, 0.8906, 0.5216], ["O", 0.284, 0.4448, 0.9611], ["O", 0.7388, 0.6978, 0.4611], ["Si", 0.3228, 0.709, 0.8016], ["O", 0.5429, 0.0506, 0.4461], ["Ti", 0.934, 0.0549, 0.8614], ["Ti", 0.6776, 0.9448, 0.813], ["O", 0.5992, 0.6245, 0.7045], ["O", 0.4086, 0.697, 0.7604], ["O", 0.0597, 0.007, 0.4586], ["O", 0.2017, 0.7117, 0.4555], ["O", 0.9976, 0.6636, 0.8509], ["O", 0.9417, 0.4677, 0.8093], ["O", 0.3534, 0.6884, 0.6756], ["Si", 0.055, 0.3064, 0.9068], ["O", 0.3344, 0.7072, 0.9227], ["Ti", 0.8069, 0.7113, 0.5125], ["O", 0.8848, 0.9788, 0.9075], ["O", 0.0409, 0.1523, 0.7979], ["O", 0.8026, 0.5341, 0.8705], ["O", 0.374, 0.3679, 0.4193], ["Si", 0.9448, 0.5245, 0.8554], ["Si", 0.4621, 0.173, 0.8357], ["O", 0.2005, 0.2789, 0.9056], ["O", 0.9747, 0.9873, 0.5387], ["O", 0.649, 0.5855, 0.6082], ["O", 0.8942, 0.2549, 0.6725], ["Si", 0.9035, 0.1501, 0.7769], ["O", 0.5573, 0.624, 0.8998], ["O", 0.5512, 0.0533, 0.8418], ["O", 0.4847, 0.8367, 0.9658], ["Si", 0.5186, 0.5203, 0.6012], ["O", 0.6355, 0.055, 0.5205], ["O", 0.498, 0.858, 0.4997], ["O", 0.5094, 0.5139, 0.4624], ["O", 0.2589, 0.9926, 0.6652], ["O", 0.9643, 0.655, 0.6051], ["O", 0.2926, 0.4989, 0.7282], ["O", 0.2759, 0.8114, 0.6092], ["O", 0.5093, 0.3942, 0.7176], ["Ti", 0.9227, 0.7889, 0.6491], ["O", 0.1244, 0.6265, 0.9852], ["O", 0.1929, 0.586, 0.624], ["O", 0.6261, 0.122, 0.9867], ["O", 0.7895, 0.7506, 0.9183], ["Si", 0.7692, 0.3304, 0.6657], ["O", 0.7607, 0.496, 0.9537], ["O", 0.0395, 0.9373, 0.8442], ["O", 0.2837, 0.8524, 0.806], ["Si", 0.2746, 0.4753, 0.7768], ["O", 0.3938, 0.6918, 0.8452], ["O", 0.2189, 0.6005, 0.7976], ["O", 0.3679, 0.6579, 0.5225], ["O", 0.3651, 0.8797, 0.427], ["O", 0.3959, 0.9175, 0.892], ["Si", 0.8594, 0.9096, 0.7407], ["O", 0.1286, 0.1173, 0.9854], ["Ti", 0.4103, 0.9239, 0.837], ["Ti", 0.994, 0.2771, 0.6274], ["Si", 0.1843, 0.9053, 0.6343], ["Si", 0.7429, 0.5911, 0.7017], ["O", 0.7213, 0.8348, 0.5363], ["Si", 0.9723, 0.0094, 0.5876], ["Ti", 0.2025, 0.1815, 0.7889], ["O", 0.4841, 0.4283, 0.6387], ["O", 0.622, 0.6451, 0.9889], ["Ti", 0.9545, 0.8057, 0.8252], ["O", 0.1965, 0.1456, 0.5281], ["O", 0.0277, 0.4255, 0.6], ["O", 0.4654, 0.2151, 0.4981], ["O", 0.7694, 0.9257, 0.9722], ["O", 0.363, 0.4871, 0.8867], ["O", 0.4163, 0.4656, 0.7949], ["O", 0.0227, 0.4388, 0.8865], ["Ti", 0.1185, 0.0055, 0.5112], ["O", 0.6943, 0.2242, 0.4635], ["O", 0.438, 0.2595, 0.8732], ["Ti", 0.7183, 0.6027, 0.9118], ["O", 0.8157, 0.6403, 0.6605], ["O", 0.9474, 0.826, 0.7701], ["O", 0.5008, 0.8995, 0.5717], ["O", 0.1207, 0.587, 0.5459], ["O", 0.9084, 0.0509, 0.7399], ["O", 0.0324, 0.52, 0.461], ["Ti", 0.4263, 0.5091, 0.5117], ["Ti", 0.3507, 0.3465, 0.9168], ["O", 0.8596, 0.2804, 0.7599], ["O", 0.461, 0.2766, 0.9549], ["O", 0.7971, 0.3918, 0.6206], ["O", 0.2306, 0.207, 0.4508], ["O", 0.2927, 0.4088, 0.5079], ["O", 0.8688, 0.3677, 0.4321], ["O", 0.3325, 0.099, 0.8211], ["O", 0.2092, 0.3476, 0.79], ["O", 0.9396, 0.1521, 0.596], ["O", 0.8206, 0.0945, 0.8161], ["O", 0.5156, 0.2313, 0.7933], ["O", 0.9819, 0.8117, 0.96], ["O", 0.9998, 0.2976, 0.9534], ["O", 0.9686, 0.7402, 0.5009], ["Si", 0.5962, 0.9156, 0.5333], ["O", 0.0845, 0.8196, 0.658], ["Ti", 0.2994, 0.2444, 0.4995], ["O", 0.5128, 0.4567, 0.5565], ["Ti", 0.4282, 0.6041, 0.716], ["O", 0.9894, 0.1983, 0.8803], ["O", 0.4207, 0.6315, 0.6012], ["Si", 0.5853, 0.1392, 0.4831], ["O", 0.1158, 0.99, 0.6011], ["O", 0.683, 0.445, 0.7907], ["O", 0.2247, 0.1498, 0.7363]]}, "structure_after_r2scan": {"lattice_angstrom": [[10.88, 0.0, 0.0], [0.0, 10.88, 0.0], [0.0, 0.0, 32.625]], "sites_fractional": [["Si", 0.9828, 0.9776, 0.4164], ["Si", 0.2755, 0.2633, 0.4089], ["Si", 0.9785, 0.4712, 0.4185], ["Si", 0.2695, 0.7729, 0.4163], ["Si", 0.4738, 0.9784, 0.4117], ["Si", 0.7646, 0.2747, 0.4188], ["Si", 0.4775, 0.4776, 0.4145], ["Si", 0.7783, 0.7685, 0.4172], ["Si", 0.1212, 0.372, 0.3753], ["Si", 0.3753, 0.1184, 0.3692], ["Si", 0.1228, 0.872, 0.3749], ["Si", 0.3737, 0.6267, 0.3759], ["Si", 0.6272, 0.3771, 0.3752], ["Si", 0.8717, 0.1256, 0.3787], ["Si", 0.6258, 0.8682, 0.3771], ["Si", 0.8798, 0.6219, 0.3768], ["Si", 0.9967, 0.2461, 0.3341], ["Si", 0.2438, 0.9961, 0.3316], ["Si", 0.0004, 0.7464, 0.3333], ["Si", 0.2472, 0.5009, 0.3341], ["Si", 0.5038, 0.2508, 0.3324], ["Si", 0.748, 0.9998, 0.3351], ["Si", 0.5012, 0.7478, 0.3337], ["Si", 0.751, 0.5025, 0.3337], ["Si", 0.125, 0.125, 0.2918], ["Si", 0.375, 0.375, 0.2918], ["Si", 0.125, 0.625, 0.2918], ["Si", 0.375, 0.875, 0.2918], ["Si", 0.625, 0.125, 0.2918], ["Si", 0.875, 0.375, 0.2918], ["Si", 0.625, 0.625, 0.2918], ["Si", 0.875, 0.875, 0.2918], ["Si", 0.0, 0.0, 0.2501], ["Si", 0.25, 0.25, 0.2501], ["Si", 0.0, 0.5, 0.2501], ["Si", 0.25, 0.75, 0.2501], ["Si", 0.5, 0.0, 0.2501], ["Si", 0.75, 0.25, 0.2501], ["Si", 0.5, 0.5, 0.2501], ["Si", 0.75, 0.75, 0.2501], ["Si", 0.125, 0.375, 0.2084], ["Si", 0.375, 0.125, 0.2084], ["Si", 0.125, 0.875, 0.2084], ["Si", 0.375, 0.625, 0.2084], ["Si", 0.625, 0.375, 0.2084], ["Si", 0.875, 0.125, 0.2084], ["Si", 0.625, 0.875, 0.2084], ["Si", 0.875, 0.625, 0.2084], ["Si", 0.0, 0.25, 0.1667], ["Si", 0.25, 0.0, 0.1667], ["Si", 0.0, 0.75, 0.1667], ["Si", 0.25, 0.5, 0.1667], ["Si", 0.5, 0.25, 0.1667], ["Si", 0.75, 0.0, 0.1667], ["Si", 0.5, 0.75, 0.1667], ["Si", 0.75, 0.5, 0.1667], ["Si", 0.125, 0.125, 0.1251], ["Si", 0.375, 0.375, 0.1251], ["Si", 0.125, 0.625, 0.1251], ["Si", 0.375, 0.875, 0.1251], ["Si", 0.625, 0.125, 0.1251], ["Si", 0.875, 0.375, 0.1251], ["Si", 0.625, 0.625, 0.1251], ["Si", 0.875, 0.875, 0.1251], ["Si", 0.9964, 0.0026, 0.0827], ["Si", 0.2527, 0.25, 0.0824], ["Si", 0.9994, 0.4977, 0.0827], ["Si", 0.2519, 0.7514, 0.0841], ["Si", 0.492, 0.005, 0.0855], ["Si", 0.7515, 0.2546, 0.0817], ["Si", 0.4975, 0.5007, 0.0822], ["Si", 0.7549, 0.7495, 0.0849], ["Si", 0.1304, 0.3779, 0.0408], ["Si", 0.3752, 0.1231, 0.0392], ["Si", 0.126, 0.8756, 0.0436], ["Si", 0.3753, 0.6322, 0.0406], ["Si", 0.6224, 0.3771, 0.0392], ["Si", 0.8797, 0.1332, 0.0385], ["Si", 0.6261, 0.8833, 0.0499], ["Si", 0.878, 0.6279, 0.041], ["Si", 0.037, 0.2307, 0.9977], ["Si", 0.2293, 0.0106, 0.9998], ["Si", 0.0278, 0.733, 0.0016], ["Si", 0.2317, 0.5262, 0.9996], ["Si", 0.5198, 0.2285, 0.998], ["Si", 0.721, 0.023, 0.0067], ["Si", 0.5268, 0.7499, 0.0064], ["Si", 0.7238, 0.5337, 0.0017], ["Si", 0.8584, 0.8677, 0.9396], ["Ti", 0.1068, 0.6364, 0.4939], ["O", 0.5652, 0.8744, 0.8138], ["O", 0.6915, 0.2443, 0.6606], ["O", 0.9177, 0.9044, 0.6108], ["O", 0.2733, 0.936, 0.958], ["Ti", 0.5715, 0.386, 0.7666], ["Si", 0.5508, 0.2929, 0.6674], ["O", 0.4537, 0.1817, 0.6642], ["Si", 0.4204, 0.6296, 0.8879], ["Si", 0.3785, 0.8568, 0.9349], ["O", 0.8211, 0.8863, 0.8397], ["Ti", 0.303, 0.1326, 0.6803], ["Si", 0.0916, 0.5584, 0.5945], ["O", 0.8068, 0.5953, 0.5463], ["O", 0.1902, 0.2181, 0.652], ["O", 0.7792, 0.4403, 0.6952], ["O", 0.8745, 0.8795, 0.4301], ["O", 0.7476, 0.9412, 0.7599], ["Ti", 0.8711, 0.4505, 0.7674], ["O", 0.8535, 0.6028, 0.7404], ["O", 0.8831, 0.8636, 0.6961], ["Ti", 0.4023, 0.8375, 0.5265], ["Ti", 0.8009, 0.5739, 0.6016], ["Si", 0.32, 0.6606, 0.6277], ["O", 0.2606, 0.9214, 0.5134], ["O", 0.2942, 0.4614, 0.9607], ["O", 0.7441, 0.7028, 0.4614], ["Si", 0.3471, 0.7272, 0.803], ["O", 0.5301, 0.0666, 0.447], ["Ti", 0.9448, 0.0572, 0.864], ["Ti", 0.7003, 0.9692, 0.8122], ["O", 0.6166, 0.6098, 0.7125], ["O", 0.4175, 0.7341, 0.7586], ["O", 0.0577, 0.0243, 0.4568], ["O", 0.2151, 0.7117, 0.4587], ["O", 0.0057, 0.6725, 0.8543], ["O", 0.964, 0.4768, 0.8114], ["O", 0.3864, 0.6866, 0.671], ["Si", 0.0645, 0.3101, 0.9083], ["O", 0.3406, 0.7217, 0.9177], ["Ti", 0.8191, 0.7232, 0.5107], ["O", 0.8964, 0.9825, 0.9103], ["O", 0.0881, 0.1627, 0.795], ["O", 0.8114, 0.5372, 0.8708], ["O", 0.3771, 0.3673, 0.4228], ["Si", 0.9554, 0.5314, 0.8579], ["Si", 0.4894, 0.1943, 0.8386], ["O", 0.2108, 0.2854, 0.9077], ["O", 0.0088, 0.9867, 0.5385], ["O", 0.6379, 0.5998, 0.61], ["O", 0.9393, 0.2858, 0.6659], ["Si", 0.9481, 0.1593, 0.7759], ["O", 0.5613, 0.6141, 0.9033], ["O", 0.5856, 0.0795, 0.8434], ["O", 0.4894, 0.8348, 0.9668], ["Si", 0.531, 0.5027, 0.5986], ["O", 0.6484, 0.0675, 0.5179], ["O", 0.5334, 0.8635, 0.4926], ["O", 0.516, 0.5209, 0.461], ["O", 0.2881, 0.9721, 0.6676], ["O", 0.971, 0.6409, 0.6087], ["O", 0.3148, 0.5178, 0.7266], ["O", 0.2941, 0.7968, 0.6082], ["O", 0.539, 0.3523, 0.713], ["Ti", 0.9414, 0.7895, 0.6502], ["O", 0.1265, 0.6288, 0.986], ["O", 0.1921, 0.5865, 0.6301], ["O", 0.6251, 0.1234, 0.987], ["O", 0.7885, 0.7563, 0.9166], ["Si", 0.8041, 0.3414, 0.6588], ["O", 0.7693, 0.5015, 0.9549], ["O", 0.0568, 0.9467, 0.846], ["O", 0.3035, 0.8672, 0.8127], ["Si", 0.3098, 0.4922, 0.7756], ["O", 0.4295, 0.6982, 0.8433], ["O", 0.2501, 0.6121, 0.7986], ["O", 0.3937, 0.6718, 0.5234], ["O", 0.3675, 0.8828, 0.4288], ["O", 0.4234, 0.9328, 0.8942], ["Si", 0.8864, 0.9195, 0.7415], ["O", 0.1307, 0.117, 0.9855], ["Ti", 0.4333, 0.9445, 0.8396], ["Ti", 0.0512, 0.2671, 0.6255], ["Si", 0.2098, 0.8919, 0.6351], ["Si", 0.7605, 0.59, 0.7017], ["O", 0.7442, 0.8518, 0.5366], ["Si", 0.0054, 0.0045, 0.5874], ["Ti", 0.2473, 0.1941, 0.7873], ["O", 0.5226, 0.3953, 0.6328], ["O", 0.6258, 0.6459, 0.9904], ["Ti", 0.9716, 0.8155, 0.8274], ["O", 0.2044, 0.1689, 0.5316], ["O", 0.0639, 0.4115, 0.5977], ["O", 0.4734, 0.2285, 0.5018], ["O", 0.7649, 0.9278, 0.9715], ["O", 0.3576, 0.4983, 0.884], ["O", 0.4601, 0.4974, 0.7843], ["O", 0.0311, 0.444, 0.8889], ["Ti", 0.1373, 0.0308, 0.5062], ["O", 0.6949, 0.2348, 0.4615], ["O", 0.4593, 0.2804, 0.8752], ["Ti", 0.7246, 0.6031, 0.9128], ["O", 0.8118, 0.6581, 0.6604], ["O", 0.9644, 0.8299, 0.7722], ["O", 0.5105, 0.9075, 0.5643], ["O", 0.1329, 0.5952, 0.5487], ["O", 0.9493, 0.055, 0.7404], ["O", 0.0397, 0.519, 0.4618], ["Ti", 0.4436, 0.5185, 0.5112], ["Ti", 0.3572, 0.3611, 0.9184], ["O", 0.9141, 0.2894, 0.7557], ["O", 0.4603, 0.282, 0.9566], ["O", 0.8054, 0.4136, 0.615], ["O", 0.24, 0.2045, 0.4539], ["O", 0.3034, 0.4271, 0.5085], ["O", 0.8715, 0.3733, 0.4323], ["O", 0.3622, 0.1118, 0.8246], ["O", 0.2555, 0.3607, 0.7894], ["O", 0.9737, 0.1466, 0.5975], ["O", 0.8571, 0.113, 0.8138], ["O", 0.5263, 0.2531, 0.7944], ["O", 0.9784, 0.8091, 0.9614], ["O", 0.0048, 0.2978, 0.9539], ["O", 0.9818, 0.7419, 0.5], ["Si", 0.6177, 0.926, 0.5293], ["O", 0.1042, 0.8124, 0.6587], ["Ti", 0.3081, 0.2612, 0.5012], ["O", 0.5435, 0.4557, 0.5518], ["Ti", 0.4453, 0.627, 0.7182], ["O", 0.0041, 0.2021, 0.88], ["O", 0.4039, 0.5778, 0.5989], ["Si", 0.5876, 0.1522, 0.4822], ["O", 0.1457, 0.9841, 0.6033], ["O", 0.7191, 0.4301, 0.7861], ["O", 0.2833, 0.1531, 0.7361]]}, "definitions": "The barrier for holes is the channel's valence edge less the insulator's, and that for electrons is the insulator's conduction edge less the channel's. By our own rule, the glass's valence edge passes over one filled level for every 20 anions, which in oxides usually puts it 0.2 to 0.7 eV under the highest, and with nitrogen can put it further. Its conduction edge passes over up to as many empty levels that are spread over fewer than ten atoms.", "notes_on_the_results": {"why_null": "Most of this design's stacks have no gap, so charge can cross their interfaces and pin the line-up. The mean barriers are left null, as are those of each stack with no gap."}, "run_times": ["r²SCAN and HSE06 on the channel's crystal in our DFT code (8 atoms): 26 s on 16 vCPUs (Intel Xeon).", "melt, quench and vibrations of the glass with PET-MAD, 6 runs (108 atoms): 1,523 to 1,794 s each on 4 vCPUs (AMD EPYC).", "r²SCAN relaxation of the glass in our DFT code, 6 runs (108 atoms): 120 to 545 s each on 16 vCPUs (AMD EPYC, Intel Xeon).", "levels of the glass in our DFT code, once with HSE06 and twice with dielectric-dependent PBE0, 6 runs (108 atoms): 301 to 599 s each on 16 vCPUs (AMD EPYC, Intel Xeon).", "melt and quench of the insulator on the channel with PET-MAD, 10 runs (224 atoms): 562 to 3,390 s each on 16 vCPUs (AMD EPYC, Intel Xeon).", "r²SCAN relaxation of the stack in our DFT code, 10 runs (224 atoms): 168 to 427 s each on 16 vCPUs (AMD EPYC, Intel Xeon)."]}